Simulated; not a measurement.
{"formula": "AgZn2WO6", "space_group": "P2_1/c", "property": "magnetic ground state among collinear orders", "method": {"name": "r²SCAN", "program": "dft", "known_error": "On insulators without a U in our tests, it told rightly whether a magnet has a net moment or is an antiferromagnet in 124 of 135, missed measured ordered moments by 0.4 μB on average, and gave an order to 9 of 22 that really have none. Its competing phases and elements may have used any of our builds. Put on one zero, their energies agreed within 0.13 meV per atom in nine of ten, but about one magnetic run in fifty ended in another state."}, "notes": ["The moments are spins alone, and a site's is that within a sphere whose radius is about 0.4 of its atom's shortest bond.", "A label such as O2 counts that element's sites, in the structure's order.", "The values with spin–orbit coupling rest on a further run, with no atom moved and the spins started along c. All the others leave it out."], "caution": "Some of these results are doubtful; see the notes after them.", "structure": {"cell": {"a": 5.199, "b": 5.17, "c": 9.697, "beta": 119.71}, "sites": [["Ag", "2a", 0, 0, 0], ["Zn", "4e", 0.2158, 0.0154, 0.7372], ["W", "2d", 0.5, 0, 0.5], ["O", "4e", 0.1715, 0.1302, 0.3004], ["O", "4e", 0.2318, 0.6579, 0.0542], ["O", "4e", 0.467, 0.1957, 0.1015]], "relaxed_in": "r²SCAN", "starting_structure": "a calculated one from the Materials Project"}, "values": {"magnetic_order": "antiferromagnetic", "kind_of_order_is_decided_in_this_method": true, "net_moment_μB_per_formula_unit": 0.0, "site_moments_μB": {"Ag": [0.38, -0.38], "O2": [0.08, -0.08], "O3": [0.09, -0.09]}, "with_spin_orbit": {"sizes_of_spin_moments_μB": {"Ag": 0.38}}, "without_it_on_the_same_k_points": {"sizes_of_spin_moments_μB": {"Ag": 0.38}}, "list_of_orders": [{"order": "the ground state's order (spins opposed in none of the Ag–Ag pairs at 5.17 Å, all at 5.21 Å and all at 5.49 Å)", "energy_meV_per_magnetic_atom": -23}, {"order": "spins opposed in none of the Ag–Ag pairs at 5.17 Å, all at 5.21 Å and none at 5.49 Å", "energy_meV_per_magnetic_atom": -23}, {"order": "spins opposed in all of the Ag–Ag pairs at 5.17 Å, all at 5.21 Å and half at 5.49 Å", "energy_meV_per_magnetic_atom": -16.0}, {"order": "parallel spins", "energy_meV_per_magnetic_atom": 0}]}, "ground_state": {"method": "r²SCAN", "program": "dft", "energy_above_hull_meV_per_atom": 105}, "notes_on_the_results": {"notes": ["By their coarse meshes of k-points, the list's energies can be several meV off.", "Another structure of this formula, one from the Materials Project in space group C2/m, lies 15 meV per atom below the crystal.", "Spins are parallel out to 5.17 Å, and opposed in all of the Ag–Ag pairs at 5.20 Å and in all at 5.49 Å. The spins form alternating (1 0 −2) layers, 4.3 Å apart.", "This is the lowest state found from nine collinear starts. The list's distances and energies, per Ag, are from rougher runs with fewer k-points, on the structure relaxed from parallel spins. With the two compared states relaxed and with the full k-points, this state lies 23 meV per Ag below parallel spins. The list leaves out further states, from +3.1 up. In the list, the state at 0 is a metal.", "Without a U, the gap in r²SCAN of a compound with moments on an open d shell can be several times too narrow."]}}